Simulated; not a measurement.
{"formula": "ScRhPdZn", "space_group": "F-43m", "property": "plasma frequency and Fermi velocity", "method": {"name": "r²SCAN", "program": "The DFT code and BoltzTraP2 26.3.1", "known_error": "In our tests on 28 metals, its plasma frequencies missed the measured ones by 13% in the median and were mostly too high, most of all in the magnets Fe and FeSn, at 1.7 and 2.6 times the measured."}, "notes": ["BoltzTraP2 interpolated the bands from 752 irreducible k-points. The sums over the Fermi surface are at 300 K, without spin–orbit coupling. The plasma frequency is Drude's, unscreened. All electrons are taken to have one mean free path λ, which isn't calculated. Correlations that make electrons heavier are left out."], "structure": {"cell": {"a": 6.234}, "sites": [["Sc", "4a", 0, 0, 0], ["Rh", "4c", 0.25, 0.25, 0.25], ["Pd", "4d", 0.75, 0.75, 0.75], ["Zn", "4b", 0.5, 0.5, 0.5]], "relaxed_in": "r²SCAN", "starting_structure": "a calculated one from the Open Quantum Materials Database"}, "values": {"plasma_frequency_eV": 3.9, "rms_fermi_velocity_1e5_m_per_s": 4.22, "resistivity_times_mean_free_path_1e-16_ohm_m2": 15.9}, "ground_state": {"method": "r²SCAN", "program": "dft", "energy_above_hull_meV_per_atom": 7, "magnetic_order": "none"}, "notes_on_the_results": {"notes": ["On their own k-mesh, these sums have 0.50 states per eV and atom at the Fermi level."]}, "run_times": {"this_property": ["r²SCAN single point with band energies, 7 runs (4 atoms, 9×9×9 k-mesh): from 7 s (bands at 56 k-points) to 19 s (bands at 752 k-points) on 4 vCPUs (AMD EPYC), summing to 87 s.", "BoltzTraP2, band interpolation and Boltzmann transport, 4 runs (4 atoms, 3 bands): from 9 s (286 irreducible k-points) to 14 s (752 irreducible k-points) on 4 vCPUs (Intel Xeon), summing to 47 s.", "Together these used 8.9 vCPU-minutes."]}}